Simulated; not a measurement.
{"formula": "Au2ZnSn", "space_group": "Pmmn", "property": "Mössbauer parameters", "of": {"nucleus": "119Sn"}, "method": {"name": "r²SCAN", "program": "dft", "known_error": "In our tests its isomer shifts missed 27 measured ones by 0.12 mm/s on average, and its splittings were typically a quarter off, and too large for tin(II)."}, "notes": ["The parameters are for atoms at rest. Velocities are for the γ ray of 23.87 keV. The splitting has the sign of eQVzz, for the excited level's tabulated quadrupole moment Q of −132 mb (Stone, IAEA, INDC(NDS)-0833, 2021).", "The isomer shift is against CaSnO₃ or SnO₂, from the density at the nucleus by a straight line that is fitted to the measured shifts of 27 sites. How well it ranks similar crystals hasn't been tested.", "Spin–orbit coupling is left out, which can move the gradients at and beside Au and Sn. In our tests it moved some heavy elements' by next to nothing, and Bi's in Bi₂Se₃ by over half."], "structure": {"origin_choice": 2, "cell": {"a": 4.376, "b": 5.677, "c": 6.485}, "sites": [["Au", "4e", 0.25, 0.5054, 0.2217], ["Zn", "2a", 0.25, 0.25, 0.8772], ["Sn", "2b", 0.25, 0.75, 0.6177]], "relaxed_in": "r²SCAN", "starting_structure": "a calculated one from the Alexandria database"}, "values": {"sites": {"Sn": {"isomer_shift_mm_per_s": 2.37, "quadrupole_splitting_mm_per_s": -0.68, "Vzz_1e21_V_per_m2": 8.17, "asymmetry": 0.15, "Vzz_axis": "along c"}}}, "ground_state": {"method": "r²SCAN", "program": "dft", "energy_above_hull_meV_per_atom": 43, "magnetic_order": "none"}, "notes_on_the_results": {"notes": ["By Löwdin's projections, Sn's valence shell holds 1.76 s and 2.90 p electrons, of which the p orbital along the axis of Vzz holds 0.93 electrons, and the two across it 0.98 each on average. These counts move charge from anions to cations, so they compare only between sites with like neighbours, and to about 0.03 electron. In our tests an imbalance of under 0.2 electron followed the gradient poorly. In a few test crystals an s electron was worth about +3.6 mm/s of shift, and a p electron −0.4."]}, "run_times": {"this_property": ["r²SCAN single point with electric field gradients, 2 runs (8 atoms): 12 s (1,120 k-points) and 21 s (2,340 k-points) on 16 vCPUs (AMD EPYC).", "r²SCAN single point (8 atoms, 540 k-points): 30 s on 4 vCPUs (AMD EPYC).", "Together these used 11 vCPU-minutes."]}}